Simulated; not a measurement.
{"series": "Ions by the loss of L from Mo(CO)L (L neutral), in the gas", "what_changes": "the ligand L", "about": "These values are gathered from the members' own records, and the series may have further members that aren't given here. A pair of members is compared in the methods that have both. The methods disagree on it if two put it in opposite orders, each by more than any stated margin, and it's otherwise too close to tell if one is within that margin. Signs are counted likewise. A percentage is null where the mean size is within the margin. Agreement between methods doesn't show that they're right.", "quantities": [{"quantity": "the threshold at 0 K of dissociative ionisation, in eV", "methods_and_checks": ["A threshold is the least energy that an electron has to bring for the parts at rest, with no barrier or resonance calculated, and a negative one means that the step gives out energy. Single points in PySCF, in a triple-zeta basis with diffuse functions (quadruple zeta for CCSD(T)), on ωB97X-D3(BJ) structures, with a shared spin–orbit shift and, unless the value is vertical, zero-point energy. A member may never have been made. Each ion has the lowest form that any start reached. Other isomers weren't searched for, and may lie lower. The check that follows covers only the members that are marked as within it. On 16 measured thresholds of dissociative ionisation (of halomethanes, three hydrides and three carbonyls), ωB97M-V is off by a mean of 0.25 eV (2.1%), which passes the limit of 3% that was set beforehand, as do its trends."], "members": [{"member": "e⁻ + Mo(C6H6)(CO) → Mo(CO)⁺ + C6H6 + 2 e⁻ (L = C6H6, benzene)", "note": "ωB97M-V is 0.49 eV from CCSD(T) for this value, so the main value is unsure. CCSD(T) is unsure, since its triples move it by 1.10 eV for this value.", "ωB97M-V": 8.82, "PBE0-D3(BJ)": 9.01, "r²SCAN-D4": 9.11, "B2GP-PLYP-D3(BJ)": 9.48, "CCSD(T)": 9.31}, {"member": "e⁻ + Mo(PhEt)(CO) → Mo(CO)⁺ + PhEt + 2 e⁻ (L = PhEt, ethylbenzene)", "ωB97M-V": 8.93, "PBE0-D3(BJ)": 9.11, "r²SCAN-D4": 9.2, "B2GP-PLYP-D3(BJ)": 9.61}, {"member": "e⁻ + Mo(cod)(CO) → Mo(CO)⁺ + cod + 2 e⁻ (L = cod, 1,5-cyclooctadiene)", "note": "ωB97M-V lies 0.46 eV outside the other functionals' range for this value, so the main value is unsure. In smaller compounds of transition metals where it did so, CCSD(T) usually lay towards the others.", "ωB97M-V": 8.8, "PBE0-D3(BJ)": 9.26, "r²SCAN-D4": 9.46, "B2GP-PLYP-D3(BJ)": 9.62}, {"member": "e⁻ + Mo(C4H6)(CO) → Mo(CO)⁺ + 1,3-C4H6 + 2 e⁻ (L = C4H6, butadiene)", "note": "ωB97M-V is 0.36 eV from CCSD(T) for this value, so the main value is unsure. CCSD(T) is unsure, since its triples move it by 1.04 eV for this value.", "ωB97M-V": 8.96, "PBE0-D3(BJ)": 9.31, "r²SCAN-D4": 9.49, "B2GP-PLYP-D3(BJ)": 9.58, "CCSD(T)": 9.32}, {"member": "e⁻ + Mo(C2H4)(CO) → Mo(CO)⁺ + C2H4 + 2 e⁻ (L = C2H4, ethylene)", "note": "The methods disagree on the spin of Mo(C2H4)(CO): the singlet is lower in B2GP-PLYP-D3(BJ), by up to 0.19 eV. The relaxed Mo(C2H4)(CO) is taken as the quintet in every method.", "ωB97M-V": 7.64, "PBE0-D3(BJ)": 8.13, "r²SCAN-D4": 8.34, "B2GP-PLYP-D3(BJ)": 7.9, "CCSD(T)": 7.82}, {"member": "e⁻ + Mo(CO)2 → Mo(CO)⁺ + CO + 2 e⁻ (L = CO, carbonyl)", "note": "CCSD(T) is unsure, since its triples move it by 0.85 eV for this value. The singlet of Mo(CO)2 lies too close to its triplet to be sure of its spin.", "ωB97M-V": 7.72, "PBE0-D3(BJ)": 8.34, "r²SCAN-D4": 8.65, "B2GP-PLYP-D3(BJ)": 8.38, "CCSD(T)": 8.02}, {"member": "e⁻ + Mo(CO)(NO) → Mo(CO)⁺ + NO + 2 e⁻ (L = NO, nitrosyl)", "note": "ωB97M-V is 0.65 eV from CCSD(T) for this value, so the main value is unsure. CCSD(T) is unsure, since its triples move it by 1.15 eV for this value. Its own record has more doubts.", "ωB97M-V": 8.68, "PBE0-D3(BJ)": 9.35, "r²SCAN-D4": 9.89, "B2GP-PLYP-D3(BJ)": 9.06, "CCSD(T)": 9.34}, {"member": "e⁻ + Mo(CO)(N2) → Mo(CO)⁺ + N2 + 2 e⁻ (L = N2, dinitrogen)", "note": "The methods disagree on the spin of Mo(CO)(N2): the triplet is lower in B2GP-PLYP-D3(BJ), by up to 0.09 eV. The relaxed Mo(CO)(N2) is taken as the quintet in every method.", "ωB97M-V": 6.8, "PBE0-D3(BJ)": 7.36, "r²SCAN-D4": 7.66, "B2GP-PLYP-D3(BJ)": 7.05, "CCSD(T)": 6.99}, {"member": "e⁻ + Mo(CO)(CNMe) → Mo(CO)⁺ + CNMe + 2 e⁻ (L = CNMe, methyl isocyanide)", "note": "ωB97M-V is 0.39 eV from CCSD(T) for this value, so the main value is unsure. CCSD(T) is unsure, since its triples move it by 0.85 eV for this value. Its own record has more doubts.", "ωB97M-V": 7.69, "PBE0-D3(BJ)": 8.32, "r²SCAN-D4": 8.61, "B2GP-PLYP-D3(BJ)": 8.34, "CCSD(T)": 8.08}, {"member": "e⁻ + Mo(CO)(PF3) → Mo(CO)⁺ + PF3 + 2 e⁻ (L = PF3, trifluorophosphine)", "note": "CCSD(T) is unsure, since its triples move it by 0.76 eV for this value. The singlet of Mo(CO)(PF3) lies too close to its triplet to be sure of its spin.", "ωB97M-V": 7.58, "PBE0-D3(BJ)": 8.03, "r²SCAN-D4": 8.27, "B2GP-PLYP-D3(BJ)": 8.17, "CCSD(T)": 7.88}, {"member": "e⁻ + Mo(CO)(PH3) → Mo(CO)⁺ + PH3 + 2 e⁻ (L = PH3, phosphine)", "note": "CCSD(T) is unsure, since its triples move it by 0.76 eV for this value. The quintet of Mo(CO)(PH3) lies too close to its triplet to be sure of its spin.", "ωB97M-V": 7.15, "PBE0-D3(BJ)": 7.61, "r²SCAN-D4": 7.79, "B2GP-PLYP-D3(BJ)": 7.73, "CCSD(T)": 7.46}, {"member": "e⁻ + Mo(CO)(PMe3) → Mo(CO)⁺ + PMe3 + 2 e⁻ (L = PMe3, trimethylphosphine)", "note": "ωB97M-V is 0.38 eV from CCSD(T) for this value, so the main value is unsure. CCSD(T) is unsure, since its triples move it by 0.80 eV for this value. Its own record has more doubts.", "ωB97M-V": 7.64, "PBE0-D3(BJ)": 8.14, "r²SCAN-D4": 8.32, "B2GP-PLYP-D3(BJ)": 8.27, "CCSD(T)": 8.02}, {"member": "e⁻ + Mo(CO)(NH3) → Mo(CO)⁺ + NH3 + 2 e⁻ (L = NH3, ammine)", "ωB97M-V": 7.24, "PBE0-D3(BJ)": 7.63, "r²SCAN-D4": 7.78, "B2GP-PLYP-D3(BJ)": 7.38, "CCSD(T)": 7.47}], "agreement": {"margin": 0.05, "all methods": {"on_each_member's_sign": {"agree": 13, "disagree": 0}, "on_each_pair's_order": {"agree": 61, "disagree": 7, "too_close_to_tell": 10}}, "PBE0-D3(BJ) against ωB97M-V": {"on_each_member's_sign": {"agree": 13, "disagree": 0}, "on_each_pair's_order": {"agree": 65, "disagree": 4, "too_close_to_tell": 9}, "mean_difference": 0.458, "mean_absolute_difference_as_percent_of_the_mean_size": 5.7, "mean_absolute_difference_in_changes_between_members_as_percent_of_their_mean_size": 20.2}, "r²SCAN-D4 against ωB97M-V": {"on_each_member's_sign": {"agree": 13, "disagree": 0}, "on_each_pair's_order": {"agree": 64, "disagree": 5, "too_close_to_tell": 9}, "mean_difference": 0.686, "mean_absolute_difference_as_percent_of_the_mean_size": 8.6, "mean_absolute_difference_in_changes_between_members_as_percent_of_their_mean_size": 33.9}, "B2GP-PLYP-D3(BJ) against ωB97M-V": {"on_each_member's_sign": {"agree": 13, "disagree": 0}, "on_each_pair's_order": {"agree": 68, "disagree": 2, "too_close_to_tell": 8}, "mean_difference": 0.532, "mean_absolute_difference_as_percent_of_the_mean_size": 6.7, "mean_absolute_difference_in_changes_between_members_as_percent_of_their_mean_size": 26.0}, "CCSD(T) against ωB97M-V": {"on_each_member's_sign": {"agree": 11, "disagree": 0}, "on_each_pair's_order": {"agree": 45, "disagree": 1, "too_close_to_tell": 9}, "mean_difference": 0.345, "mean_absolute_difference_as_percent_of_the_mean_size": 4.4, "mean_absolute_difference_in_changes_between_members_as_percent_of_their_mean_size": 19.4}}}, {"quantity": "the threshold at 0 K of dissociative attachment, with the electron on what remains, in eV", "methods_and_checks": ["A threshold is the least energy that an electron has to bring for the parts at rest, with no barrier or resonance calculated, and a negative one means that the step gives out energy. Single points in PySCF, in a triple-zeta basis with diffuse functions (quadruple zeta for CCSD(T)), on ωB97X-D3(BJ) structures, with a shared spin–orbit shift and, unless the value is vertical, zero-point energy. A member may never have been made. Each ion has the lowest form that any start reached. Other isomers weren't searched for, and may lie lower. Thresholds of attachment aren't checked against measurements."], "members": [{"member": "e⁻ + Mo(C6H6)(CO) → Mo(CO)⁻ + C6H6 (L = C6H6, benzene)", "note": "The methods disagree on the spin of Mo(CO)⁻: the doublet is lower in B2GP-PLYP-D3(BJ), by up to 0.11 eV. The relaxed Mo(CO)⁻ is taken as the quartet in every method. The double hybrid lies 0.66 eV outside the other functionals' range for this value. Either side may be wrong, as where one determinant describes a species badly. Its own record has more doubts.", "ωB97M-V": 1.82, "PBE0-D3(BJ)": 1.81, "r²SCAN-D4": 1.72, "B2GP-PLYP-D3(BJ)": 2.49, "CCSD(T)": 2.0}, {"member": "e⁻ + Mo(PhEt)(CO) → Mo(CO)⁻ + PhEt (L = PhEt, ethylbenzene)", "note": "The methods disagree on the spin of Mo(CO)⁻: the doublet is lower in B2GP-PLYP-D3(BJ), by up to 0.11 eV. The relaxed Mo(CO)⁻ is taken as the quartet in every method. The double hybrid lies 0.69 eV outside the other functionals' range for this value. Either side may be wrong, as where one determinant describes a species badly. Its own record has more doubts.", "ωB97M-V": 1.93, "PBE0-D3(BJ)": 1.9, "r²SCAN-D4": 1.81, "B2GP-PLYP-D3(BJ)": 2.62}, {"member": "e⁻ + Mo(cod)(CO) → Mo(CO)⁻ + cod (L = cod, 1,5-cyclooctadiene)", "note": "The methods disagree on the spin of Mo(CO)⁻: the doublet is lower in B2GP-PLYP-D3(BJ), by up to 0.11 eV. The relaxed Mo(CO)⁻ is taken as the quartet in every method. In ωB97M-V, Mo(CO)⁻ is a mixture of spins (⟨S²⟩ is 4.20, against 3.75 for a pure quartet), and no energy is corrected for that.", "ωB97M-V": 1.8, "PBE0-D3(BJ)": 2.05, "r²SCAN-D4": 2.07, "B2GP-PLYP-D3(BJ)": 2.62}, {"member": "e⁻ + Mo(C4H6)(CO) → Mo(CO)⁻ + 1,3-C4H6 (L = C4H6, butadiene)", "note": "The methods disagree on the spin of Mo(CO)⁻: the doublet is lower in B2GP-PLYP-D3(BJ), by up to 0.11 eV. The relaxed Mo(CO)⁻ is taken as the quartet in every method. In ωB97M-V, Mo(CO)⁻ is a mixture of spins (⟨S²⟩ is 4.20, against 3.75 for a pure quartet), and no energy is corrected for that.", "ωB97M-V": 1.96, "PBE0-D3(BJ)": 2.11, "r²SCAN-D4": 2.09, "B2GP-PLYP-D3(BJ)": 2.59, "CCSD(T)": 2.01}, {"member": "e⁻ + Mo(C2H4)(CO) → Mo(CO)⁻ + C2H4 (L = C2H4, ethylene)", "note": "The methods disagree on the spin of Mo(C2H4)(CO): the singlet is lower in B2GP-PLYP-D3(BJ), by up to 0.19 eV. The relaxed Mo(C2H4)(CO) is taken as the quintet in every method. The methods disagree on the spin of Mo(CO)⁻: the doublet is lower in B2GP-PLYP-D3(BJ), by up to 0.11 eV. The relaxed Mo(CO)⁻ is taken as the quartet in every method. Its own record has more doubts.", "ωB97M-V": 0.64, "PBE0-D3(BJ)": 0.92, "r²SCAN-D4": 0.95, "B2GP-PLYP-D3(BJ)": 0.9, "CCSD(T)": 0.51}, {"member": "e⁻ + Mo(CO)2 → Mo(CO)⁻ + CO (L = CO, carbonyl)", "note": "The methods disagree on the spin of Mo(CO)⁻: the doublet is lower in B2GP-PLYP-D3(BJ), by up to 0.11 eV. The relaxed Mo(CO)⁻ is taken as the quartet in every method. The singlet of Mo(CO)2 lies too close to its triplet to be sure of its spin. Its own record has more doubts.", "ωB97M-V": 0.72, "PBE0-D3(BJ)": 1.13, "r²SCAN-D4": 1.25, "B2GP-PLYP-D3(BJ)": 1.38, "CCSD(T)": 0.71}, {"member": "e⁻ + Mo(CO)(NO) → Mo(CO)⁻ + NO (L = NO, nitrosyl)", "note": "The methods disagree on the spin of Mo(CO)⁻: the doublet is lower in B2GP-PLYP-D3(BJ), by up to 0.11 eV. The relaxed Mo(CO)⁻ is taken as the quartet in every method. CCSD(T) is unsure, since its triples move it by 0.62 eV for this value. Its own record has more doubts.", "ωB97M-V": 1.68, "PBE0-D3(BJ)": 2.15, "r²SCAN-D4": 2.5, "B2GP-PLYP-D3(BJ)": 2.06, "CCSD(T)": 2.02}, {"member": "e⁻ + Mo(CO)(N2) → Mo(CO)⁻ + N2 (L = N2, dinitrogen)", "note": "The methods disagree on the spin of Mo(CO)(N2): the triplet is lower in B2GP-PLYP-D3(BJ), by up to 0.09 eV. The relaxed Mo(CO)(N2) is taken as the quintet in every method. The methods disagree on the spin of Mo(CO)⁻: the doublet is lower in B2GP-PLYP-D3(BJ), by up to 0.11 eV. The relaxed Mo(CO)⁻ is taken as the quartet in every method. Its own record has more doubts.", "ωB97M-V": -0.2, "PBE0-D3(BJ)": 0.15, "r²SCAN-D4": 0.26, "B2GP-PLYP-D3(BJ)": 0.06, "CCSD(T)": -0.32}, {"member": "e⁻ + Mo(CO)(CNMe) → Mo(CO)⁻ + CNMe (L = CNMe, methyl isocyanide)", "note": "The methods disagree on the spin of Mo(CO)⁻: the doublet is lower in B2GP-PLYP-D3(BJ), by up to 0.11 eV. The relaxed Mo(CO)⁻ is taken as the quartet in every method. The quintet of Mo(CO)(CNMe) lies too close to its triplet to be sure of its spin. Its own record has more doubts.", "ωB97M-V": 0.69, "PBE0-D3(BJ)": 1.11, "r²SCAN-D4": 1.22, "B2GP-PLYP-D3(BJ)": 1.35, "CCSD(T)": 0.76}, {"member": "e⁻ + Mo(CO)(PF3) → Mo(CO)⁻ + PF3 (L = PF3, trifluorophosphine)", "note": "The methods disagree on the spin of Mo(CO)⁻: the doublet is lower in B2GP-PLYP-D3(BJ), by up to 0.11 eV. The relaxed Mo(CO)⁻ is taken as the quartet in every method. The singlet of Mo(CO)(PF3) lies too close to its triplet to be sure of its spin. Its own record has more doubts.", "ωB97M-V": 0.58, "PBE0-D3(BJ)": 0.82, "r²SCAN-D4": 0.88, "B2GP-PLYP-D3(BJ)": 1.17, "CCSD(T)": 0.57}, {"member": "e⁻ + Mo(CO)(PH3) → Mo(CO)⁻ + PH3 (L = PH3, phosphine)", "note": "The methods disagree on the spin of Mo(CO)⁻: the doublet is lower in B2GP-PLYP-D3(BJ), by up to 0.11 eV. The relaxed Mo(CO)⁻ is taken as the quartet in every method. The quintet of Mo(CO)(PH3) lies too close to its triplet to be sure of its spin. Its own record has more doubts.", "ωB97M-V": 0.15, "PBE0-D3(BJ)": 0.41, "r²SCAN-D4": 0.39, "B2GP-PLYP-D3(BJ)": 0.74, "CCSD(T)": 0.14}, {"member": "e⁻ + Mo(CO)(PMe3) → Mo(CO)⁻ + PMe3 (L = PMe3, trimethylphosphine)", "note": "The methods disagree on the spin of Mo(CO)⁻: the doublet is lower in B2GP-PLYP-D3(BJ), by up to 0.11 eV. The relaxed Mo(CO)⁻ is taken as the quartet in every method. In the reference determinant of B2GP-PLYP-D3(BJ), Mo(CO)(PMe3) is a mixture of spins (⟨S²⟩ is 2.21, against 2.00 for a pure triplet), which makes B2GP-PLYP-D3(BJ) less sure. Its own record has more doubts.", "ωB97M-V": 0.64, "PBE0-D3(BJ)": 0.93, "r²SCAN-D4": 0.92, "B2GP-PLYP-D3(BJ)": 1.27, "CCSD(T)": 0.71}, {"member": "e⁻ + Mo(CO)(NH3) → Mo(CO)⁻ + NH3 (L = NH3, ammine)", "note": "The methods disagree on the spin of Mo(CO)⁻: the doublet is lower in B2GP-PLYP-D3(BJ), by up to 0.11 eV. The relaxed Mo(CO)⁻ is taken as the quartet in every method. In ωB97M-V, Mo(CO)⁻ is a mixture of spins (⟨S²⟩ is 4.20, against 3.75 for a pure quartet), and no energy is corrected for that.", "ωB97M-V": 0.24, "PBE0-D3(BJ)": 0.42, "r²SCAN-D4": 0.39, "B2GP-PLYP-D3(BJ)": 0.39, "CCSD(T)": 0.15}], "agreement": {"margin": 0.05, "all methods": {"on_each_member's_sign": {"agree": 12, "disagree": 1}, "on_each_pair's_order": {"agree": 61, "disagree": 7, "too_close_to_tell": 10}}, "PBE0-D3(BJ) against ωB97M-V": {"on_each_member's_sign": {"agree": 12, "disagree": 1}, "on_each_pair's_order": {"agree": 66, "disagree": 4, "too_close_to_tell": 8}, "mean_difference": 0.251, "mean_absolute_difference_as_percent_of_the_mean_size": 25.6, "mean_absolute_difference_in_changes_between_members_as_percent_of_their_mean_size": 20.1}, "r²SCAN-D4 against ωB97M-V": {"on_each_member's_sign": {"agree": 12, "disagree": 1}, "on_each_pair's_order": {"agree": 64, "disagree": 5, "too_close_to_tell": 9}, "mean_difference": 0.292, "mean_absolute_difference_as_percent_of_the_mean_size": 32.5, "mean_absolute_difference_in_changes_between_members_as_percent_of_their_mean_size": 33.8}, "B2GP-PLYP-D3(BJ) against ωB97M-V": {"on_each_member's_sign": {"agree": 12, "disagree": 1}, "on_each_pair's_order": {"agree": 68, "disagree": 2, "too_close_to_tell": 8}, "mean_difference": 0.538, "mean_absolute_difference_as_percent_of_the_mean_size": 53.6, "mean_absolute_difference_in_changes_between_members_as_percent_of_their_mean_size": 26.0}, "CCSD(T) against ωB97M-V": {"on_each_member's_sign": {"agree": 11, "disagree": 0}, "on_each_pair's_order": {"agree": 45, "disagree": 1, "too_close_to_tell": 9}, "mean_difference": 0.0309, "mean_absolute_difference_as_percent_of_the_mean_size": 11.6, "mean_absolute_difference_in_changes_between_members_as_percent_of_their_mean_size": 19.2}}}, {"quantity": "the threshold at 0 K of dissociative attachment, with the electron on what is lost, in eV", "methods_and_checks": ["A threshold is the least energy that an electron has to bring for the parts at rest, with no barrier or resonance calculated, and a negative one means that the step gives out energy. Single points in PySCF, in a triple-zeta basis with diffuse functions (quadruple zeta for CCSD(T)), on ωB97X-D3(BJ) structures, with a shared spin–orbit shift and, unless the value is vertical, zero-point energy. A member may never have been made. Each ion has the lowest form that any start reached. Other isomers weren't searched for, and may lie lower. Thresholds of attachment aren't checked against measurements."], "members": [{"member": "e⁻ + Mo(CO)(NO) → Mo(CO) + NO⁻ (L = NO, nitrosyl)", "note": "ωB97M-V is 0.60 eV from CCSD(T) for this value, so the main value is unsure. CCSD(T) is unsure, since its triples move it by 0.79 eV for this value. Its own record has more doubts.", "ωB97M-V": 2.45, "PBE0-D3(BJ)": 2.69, "r²SCAN-D4": 2.96, "B2GP-PLYP-D3(BJ)": 2.78, "CCSD(T)": 3.05}, {"member": "e⁻ + Mo(CO)(CNMe) → Mo(CO) + CNMe⁻ (as loosely held pieces) (L = CNMe, methyl isocyanide)", "note": "CNMe⁻ has 1 stretched or broken N–C bond (3.40 Å). Without the long bond, its pieces are CN (Hirshfeld charge -0.92) and CH3 (Hirshfeld charge -0.08). So this value isn't comparable with an intact ion's. The quintet of Mo(CO)(CNMe) lies too close to its triplet to be sure of its spin.", "ωB97M-V": 1.79, "PBE0-D3(BJ)": 2.17, "r²SCAN-D4": 2.07, "B2GP-PLYP-D3(BJ)": 2.3, "CCSD(T)": 1.95}, {"member": "e⁻ + Mo(CO)(PF3) → Mo(CO) + PF3⁻ (L = PF3, trifluorophosphine)", "note": "The singlet of Mo(CO)(PF3) lies too close to its triplet to be sure of its spin.", "ωB97M-V": 1.82, "PBE0-D3(BJ)": 1.77, "r²SCAN-D4": 1.8, "B2GP-PLYP-D3(BJ)": 2.29, "CCSD(T)": 2.04}], "agreement": {"margin": 0.05, "all methods": {"on_each_member's_sign": {"agree": 3, "disagree": 0}, "on_each_pair's_order": {"agree": 2, "disagree": 1}}, "PBE0-D3(BJ) against ωB97M-V": {"on_each_member's_sign": {"agree": 3, "disagree": 0}, "on_each_pair's_order": {"agree": 2, "disagree": 0, "too_close_to_tell": 1}, "mean_difference": 0.19, "mean_absolute_difference_as_percent_of_the_mean_size": 11.1, "mean_absolute_difference_in_changes_between_members_as_percent_of_their_mean_size": 65.2}, "r²SCAN-D4 against ωB97M-V": {"on_each_member's_sign": {"agree": 3, "disagree": 0}, "on_each_pair's_order": {"agree": 2, "disagree": 0, "too_close_to_tell": 1}, "mean_difference": 0.257, "mean_absolute_difference_as_percent_of_the_mean_size": 13.4, "mean_absolute_difference_in_changes_between_members_as_percent_of_their_mean_size": 80.3}, "B2GP-PLYP-D3(BJ) against ωB97M-V": {"on_each_member's_sign": {"agree": 3, "disagree": 0}, "on_each_pair's_order": {"agree": 2, "disagree": 0, "too_close_to_tell": 1}, "mean_difference": 0.437, "mean_absolute_difference_as_percent_of_the_mean_size": 21.6, "mean_absolute_difference_in_changes_between_members_as_percent_of_their_mean_size": 27.3}, "CCSD(T) against ωB97M-V": {"on_each_member's_sign": {"agree": 3, "disagree": 0}, "on_each_pair's_order": {"agree": 2, "disagree": 0, "too_close_to_tell": 1}, "mean_difference": 0.327, "mean_absolute_difference_as_percent_of_the_mean_size": 16.2, "mean_absolute_difference_in_changes_between_members_as_percent_of_their_mean_size": 66.7}}}]}